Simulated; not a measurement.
{"step": "Si3H8* → SiH3SiHSiH3* + H*", "covered_by": "Si*, 12 in the cell, or 7.6 a nm²", "face": "IrSi(011)", "about": "Part of a network of reactions for the thermal atomic layer deposition of IrSi on itself. The slab was cut from the crystal at rev-vdW-DF2's lattice (a = 5.556, b = 3.295, c = 6.265 Å), and is 7.4 Å thick, with its lowest 50% of atoms held and Si outermost. In rev-vdW-DF2 it had the lowest surface energy, by only 1 to 3%, of 38 endings of 9 low-index faces that aren't polar, each in its smallest cell, at chemical potentials midway between those of the film's equilibria with its two neighbouring solids. In rev-vdW-DF2's tests of this slab with Cl, CO and an adatom, a finer k-mesh than the energies' moved an energy of adsorption by up to 0.03 eV (1.6%), and more held layers by 0.07 eV (4.1%), where the percentages are of those energies' mean size.", "method": "Plane-wave PAW DFT in our DFT code. rev-vdW-DF2 made the structures and vibrations, from starts that learned potentials proposed, and r²SCAN+rVV10, optB88-vdW and RPBE are single points on those structures. optB88-vdW is close kin to rev-vdW-DF2, so their agreement shows little. RPBE has no dispersion, so it binds large fragments too weakly, to the slab and to each other. A star marks what is adsorbed. Energies are electronic, with no zero-point energy unless they say so. PET-MAD ran with D3 dispersion. The slab is Ir48Si48, with its lowest 48 atoms held, in a cell of 1.57 nm² by 27.5 Å, with a dipole correction. Its k-mesh is 2×2 shifted for structures and 2×2 shifted for energies, which are extrapolated from a Gaussian smearing of 0.2 eV. Each energy had a search for lower electronic states. rev-vdW-DF2's also tested for a magnet, and the other methods have spin only where it found one. In a bond or a structure the slab's atoms are marked (s) and the layer's (l), and z is from the slab's highest atom under the layer alone. Atoms count as bonded within 1.22 times the sum of their covalent radii plus 0.1 Å, and hollows of different stacking aren't told apart. Wavenumbers are with the slab held still, so by the reduced mass the stretch of a bond to one of its atoms is too low, by up to about half where that atom is much the lighter. The layer is held still too, so the stretch of a heavy atom's bond to one of its light atoms can be several times too low. The layer serves as the surface. Its atoms stay near their places in the lowest arrangement found in which all touch the slab, and none of the slab's moves by over about 1.8 Å. Each energy is taken against that layer alone. Whatever the equation names is added to the whole layer. Whether such a layer would form, or last at a process's temperature, isn't tested here. Each reactant and product is at its lowest found, in a cell of its own with the whole layer. But Si3H8* was sought by landing the free molecule, so a lower form may lie behind a barrier. A path may pass through such a form, and the values still count from the given one.", "the_layer_alone_in_rev-vdW-DF2": {"copies_by_their_bonds": {"Si to 2 Ir and 1 Si": 8, "Si to 2 Ir": 4}, "contacts_of_bonding_length_between_copies": {"Si–Si": 12}}, "search": "The learned potential PET-MAD began 18 scans and 40 guesses with the bonds half made, and refined the lowest. DFT tried 3 of its lowest paths, and a lower one may exist. Moves between sites are taken to be faster than the step.", "known_errors": ["Against 15 barriers of small molecules on Ru, Rh, Ir and NiAl, derived from measurements (three are those of functionals that match molecular beams, one of them RPBE), the mean absolute error was 0.41 eV (46% of the mean size) in rev-vdW-DF2, 0.50 (55%) in r²SCAN+rVV10, 0.35 (39%) in optB88-vdW and 0.16 (18%) in RPBE. On average rev-vdW-DF2 put the 7 from the gas 0.56 eV (77%) too low, the 5 splittings on the surface 0.29 eV (31%) too low and the 3 recombinations 0.28 eV (22%) too high. In rev-vdW-DF2, 29 differences between them of over 0.2 eV (0.87 on average) were 58% off, and 86% had the right sign. So rev-vdW-DF2 missed our pass mark (0.2 eV and 25%, with differences under 50% off and 85% right in sign). RPBE met it. Trends between faces are barely tested. No measured case had a halogen, a precursor or a large ligand, or was on Mo or a silicide.", "That check is of clean faces. Among spectators only two values were checked, water's binding among O on Ru and CO's barrier to burning among O on Rh (with 0.44 of a layer, against the measured 0.5), and the mean absolute error was 0.18 eV (20% of the mean size) in rev-vdW-DF2, 0.33 (37%) in r²SCAN+rVV10, 0.18 (21%) in optB88-vdW and 0.27 (30%) in RPBE. These are too few for a pass.", "A lower arrangement may exist. A fragment that is no step's reactant has seldom had such a start.", "Of 161 random states and tops on covered faces, a search twice as long from another seed found one lower by over 0.1 eV for 29 (18%), by 1.12 eV at most, and only a higher one for 25. It found one for 1 of the 2 that had none.", "In 14 random cases with no spin in the narrower cells, VASP's r²SCAN+rVV10 gave the saddles' heights over their two ends within 0.008 eV of this program's on average (1.0% of their mean size), and 0.04 eV at worst."], "outcome": "The top is a saddle that was converged on DFT's forces, with a negative curvature along its mode. DFT relaxations from its two sides gave the structures before and after it. Those could stop at 0.05 eV/Å, so either may be a shelf and no true minimum.", "top_above_the_reactants_eV": {"covered": {"rev-vdW-DF2": 0.11, "r²SCAN+rVV10": 0.1, "optB88-vdW": 0.16, "RPBE": 0.21, "range": "0.11 eV, 76% of their mean size (0.06 eV without RPBE)"}, "clean": {"rev-vdW-DF2": -0.02, "r²SCAN+rVV10": -0.02, "optB88-vdW": -0.01, "RPBE": -0.04}}, "top_above_the_free_molecule_eV": {"covered": {"rev-vdW-DF2": -0.49, "r²SCAN+rVV10": -0.5, "optB88-vdW": -0.52, "RPBE": 0.58, "range": "1.10 eV, 211% of their mean size (0.03 eV without RPBE)", "signs": "differ, but only by RPBE's"}, "clean": {"rev-vdW-DF2": -0.61, "r²SCAN+rVV10": -0.71, "optB88-vdW": -0.64, "RPBE": 0.38}}, "top_above_the_products_eV": {"covered": {"rev-vdW-DF2": 1.23, "r²SCAN+rVV10": 1.5, "optB88-vdW": 1.3, "RPBE": 1.22, "range": "0.28 eV, 21% of their mean size (0.27 eV without RPBE)"}, "clean": {"rev-vdW-DF2": 2.07, "r²SCAN+rVV10": 2.48, "optB88-vdW": 1.8, "RPBE": 1.85}}, "reaction_energy_eV": {"covered": {"rev-vdW-DF2": -1.12, "r²SCAN+rVV10": -1.4, "optB88-vdW": -1.14, "RPBE": -1.01, "range": "0.39 eV, 33% of their mean size (0.28 eV without RPBE)", "signs": "agree"}, "clean": {"rev-vdW-DF2": -2.08, "r²SCAN+rVV10": -2.49, "optB88-vdW": -1.81, "RPBE": -1.89}}, "rise_of_the_top_from_the_clean_face_eV": {"rev-vdW-DF2": 0.12, "r²SCAN+rVV10": 0.21, "optB88-vdW": 0.12, "RPBE": 0.2, "range": "0.09 eV, 55% of their mean size (0.09 eV without RPBE)", "signs": "agree"}, "rates": {"about": "By transition-state theory, at kT/h over the highest in free energy of the top and the two sides, with no tunnelling, diffusion or count of equivalent paths. Where two fragments meet, a constant is per site, and is to be multiplied by both coverages. The adsorbate's atoms vibrate harmonically on a rigid slab, with imaginary modes and those under 50 cm⁻¹ raised to that, which understates the entropy of what is loosely bound. They leave out the layer's own vibrations and the entropy of its arrangements.", "°C": [200, 300, 400], "forward": {"rev-vdW-DF2_zero_point_change_to_the_top_eV": -0.05, "rev-vdW-DF2_prefactor_over_the_top_at_300_°C_per_s": "5.8e+11", "log10_rate_constant_per_s": {"rev-vdW-DF2": [11.1, 11.2, 11.3], "r²SCAN+rVV10": [11.2, 11.3, 11.4], "optB88-vdW": [10.6, 10.8, 10.9], "RPBE": [10.0, 10.3, 10.5], "range": [1.2, 1.0, 0.9], "range_without_RPBE": [0.6, 0.5, 0.5]}}, "backward": {"rev-vdW-DF2_zero_point_change_to_the_top_eV": -0.04, "rev-vdW-DF2_prefactor_over_the_top_at_300_°C_per_s": "3.8e+12", "log10_rate_constant_per_s": {"rev-vdW-DF2": [-0.1, 2.1, 3.7], "r²SCAN+rVV10": [-2.9, -0.2, 1.7], "optB88-vdW": [-0.8, 1.5, 3.2], "RPBE": [0.0, 2.2, 3.8], "range": [2.9, 2.4, 2.1], "range_without_RPBE": [2.8, 2.3, 2.0]}}, "from_the_gas": {"about": "Of an ideal gas that is trapped at every collision, and then either leaves or takes this step, on 15 sites a nm².", "collisions_per_site_and_s_at_10_Pa": [8400.0, 7600.0, 7000.0], "log10_chance_per_collision": {"rev-vdW-DF2": [-0.2, -0.7, -1.1], "r²SCAN+rVV10": [-0.1, -0.6, -1.0], "optB88-vdW": [-0.1, -0.5, -0.9], "RPBE": [-11.1, -9.9, -9.1], "range": [11.0, 9.4, 8.2], "range_without_RPBE": [0.1, 0.2, 0.2]}}}, "in_rev-vdW-DF2": {"apart": {"Si3H8*": "no bond to the slab", "H*": "H to 1 Si", "SiH3SiHSiH3*": "Si to 1 Si"}, "along_the_path": {"before": {"eV_against_the_top_on_the_structures_mesh": -0.09, "parting_Si5–H7_Å": 1.52, "bonded": "no bond to the slab"}, "top": {"eV_against_the_top_on_the_structures_mesh": 0.0, "parting_Si5–H7_Å": 1.65, "bonded": "H to 1 Si"}, "after": {"eV_against_the_top_on_the_structures_mesh": -1.11, "parting_Si5–H7_Å": 3.38, "bonded": "Si to 1 Si; H to 1 Si"}}, "at_the_top": {"bonds_to_the_slab_Å": {"H7–Si(s)": [1.79]}, "own_bonds_Å": {"Si1–H2": 1.5, "Si1–H3": 1.5, "Si1–H4": 1.49, "Si1–Si5": 2.36, "Si5–H6": 1.51, "Si5–H7": 1.65, "Si5–Si8": 2.35, "Si8–H9": 1.49, "Si8–H10": 1.5, "Si8–H11": 1.5}, "bader_charge_e": -0.22, "bader_charges_e": {"Si1": 1.98, "Si5": 0.94, "Si8": 1.96}, "work_function_eV": {"the_layer_alone": 4.72, "with_it": 4.72}, "wavenumbers_cm-1": "84i 47 57 76 92 104 138 158 176 372 417 431 454 480 536 570 571 678 778 827 847 896 902 910 913 1338 2034 2118 2129 2138 2139 2151 2155", "structure_Å": "Si1 0.00 0.00 4.17; H2 -0.66 0.19 5.50; H3 1.37 -0.57 4.38; H4 -0.81 -0.97 3.37; Si5 0.24 2.10 3.13; H6 -0.99 2.88 3.55; H7 0.12 2.71 1.60; Si8 2.07 3.21 4.09; H9 3.25 2.29 4.20; H10 1.68 3.65 5.47; H11 2.46 4.42 3.30; Si(s) -0.12 3.31 -0.07"}}, "notes": ["Si3H8* is bound differently on the clean face (H to 1 Ir), so the two faces' values are of unlike states.", "Si3H8* is taken as it lands from the gas, with no full bond from its Si to the slab. A form with one may be much lower, and may be the one in which it lands on another face.", "The clean face's top is no saddle.", "Where a top lies below the reactants or the products, the barrier is only the rise to the higher of those.", "In RPBE the reactant lies above the free molecule at this structure, so barriers and rates from that state mean little there."], "doubts": ["Some of these results are doubtful; see the notes after them."], "notes_on_the_results": {"doubts": ["In rev-vdW-DF2 3 of 5 starts of Si3H8* on the clean face didn't stay as they were. The lowest of those became SiH3SiH2SiH2* + H*, 0.68 eV below the given state, which may be short-lived.", "On PET-MAD 49 of 112 starts of Si3H8* on the clean face broke up, so it may split as it lands. Its state is only the lowest that stayed whole.", "In rev-vdW-DF2 1 of 4 starts of SiH3SiHSiH3* on the clean face didn't stay as they were. The lowest of those became SiH3SiHSiH2* + H*, 0.59 eV above the given state, which may be short-lived."]}, "run_times": ["a search for a fragment's layers with the learned potential PET-MAD (132 atoms): 5,184 s on 16 vCPUs (AMD EPYC).", "anneals by molecular dynamics, and relaxations with a learned potential, and not DFT (108 atoms): 85 s on one shared H100.", "relaxations with a learned potential, and not DFT (108 atoms): 2 s on one shared H100.", "rev-vdW-DF2 relaxation of a slab in our DFT code, 5 runs (108 atoms): 117 to 162 s each on 16 vCPUs (AMD EPYC, Intel Xeon).", "rev-vdW-DF2 single point on a slab in our DFT code, with a search for lower electronic states, 4 runs (108 to 119 atoms): 28 to 1,047 s each on 16 vCPUs (AMD EPYC, Intel Xeon).", "a search for a fragment's poses with the learned potential PET-MAD (119 atoms): 704 s on 16 vCPUs (AMD EPYC).", "a search for a step's saddles with the learned potential PET-MAD (119 atoms): 1,300 s on 16 vCPUs (Intel Xeon).", "rev-vdW-DF2 search for a saddle and its ends in our DFT code, with the learned potential PET-MAD choosing the steps (119 atoms): 2,513 s on 16 vCPUs (Intel Xeon).", "r²SCAN+rVV10 single point on a slab in our DFT code, with a search for lower electronic states, 2 runs (108 to 119 atoms): 169 to 603 s each on 16 vCPUs (AMD EPYC, Intel Xeon).", "optB88-vdW single point on a slab in our DFT code, with a search for lower electronic states, 2 runs (108 to 119 atoms): 60 to 82 s each on 16 vCPUs (Intel Xeon).", "RPBE single point on a slab in our DFT code, with a search for lower electronic states, 2 runs (108 to 119 atoms): 29 to 47 s each on 16 vCPUs (AMD EPYC, Intel Xeon).", "rev-vdW-DF2 force constants of an adsorbate by finite differences in our DFT code, 2 runs (119 atoms): 1,324 to 2,068 s each on 16 vCPUs (Intel Xeon)."]}